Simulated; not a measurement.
{"formula": "Li2SrHfF8", "space_group": "I-4", "property": "Bader charges", "method": {"name": "r²SCAN, with Bader's analysis of the density", "program": "our DFT code", "known_error": "In our tests on over 100 crystals, our DFT code's and VASP's mean charges of an element differed by 0.01 e in the median, and by about 0.3 e at most, in perchlorates, where our DFT code's match a calculation with all the electrons."}, "notes": ["A Bader charge is not an oxidation state: in a salt it's usually smaller, and in an alloy it also counts how the atoms share the space.", "Our own script averages the atoms' charges, and gives any maximum of the density on a bond between two like atoms of a non-metal or metalloid to those atoms.", "The values leave out spin–orbit coupling.", "The remaining notes are on the crystal's structure and ground state.", "The gap of a halide in r²SCAN is typically 25 to 35% too narrow, by our tests."], "structure": {"cell": {"a": 5.157, "c": 10.922}, "sites": [["Li", "2a", 0, 0, 0], ["Li", "2c", 0, 0.5, 0.25], ["Sr", "2b", 0, 0, 0.5], ["Hf", "2d", 0, 0.5, 0.75], ["F", "8g", 0.1304, 0.2849, 0.9077], ["F", "8g", 0.1854, 0.7883, 0.3135]], "relaxed_in": "r²SCAN", "starting_structure": "a calculated one, made by putting other elements into a structure from the Materials Project or the Crystallography Open Database and relaxing it with the learned potential PET-OMat"}, "values": {"mean_charges_e": {"Li": 0.92, "Sr": 1.73, "Hf": 2.94, "F": -0.81}, "mean_basin_volumes_Å3": {"Li": 3.2, "Sr": 15.6, "Hf": 9.2, "F": 14.2}}, "ground_state": {"method": "r²SCAN", "program": "our DFT code", "energy_above_hull_meV_per_atom": 5, "magnetic_order": "none"}, "run_times": {"this_property": ["Our DFT code, r²SCAN single point with Bader charges (12 atoms, 245 k-points): 18 s on 4 vCPUs (Intel Xeon)."]}}